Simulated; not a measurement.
{"formula": "MgCN2", "space_group": "P6_3/mmc", "property": "point defect", "of": {"defect": "Al on Mg's site"}, "method": {"name": "r²SCAN supercell at one k-point, searched from several starting structures in PBEsol, corrected for its size, and set against HSE06's band edges", "program": "VASP 6.6.1, with our DFT code for the band edges and the permittivity, and pydefect 0.10.1 for the correction"}, "notes": ["Charges from +1 to −3 were calculated, in a supercell of 72 atoms whose images lie 9.8 Å apart. There, at one mean-value k-point, away from Γ, VASP relaxed 18 defect structures with PBEsol, and then, with r²SCAN, the best at each charge that the defect held. A relaxation stops, often at its first step in the second functional, once it is predicted to gain under 4 meV more in the first or 8 meV in the second, and that gain is counted. One that runs out of steps may have up to 50 meV left. The size correction (after Kumagai and Oba) uses a static permittivity of 6.0 to 12.1 by axis.", "The remaining notes are on the crystal's structure and ground state.", "The gap in r²SCAN is typically 20 to 30% too narrow, by our tests."], "caution": "Some of these results are doubtful; see the notes after them.", "values": {"host_band_gap_eV": 4.97, "stable_charges": [1, 0, -1], "further_charges_may_be_stable": true, "transition_levels": [{"charges": "+1/0", "above_valence_band_eV": 3.45, "below_conduction_band_eV": 1.52, "kind": "electron localised at the defect"}, {"charges": "0/-1", "above_valence_band_eV": null, "below_conduction_band_eV": null}], "formation_energy_with_fermi_level_at_valence_band_top_eV": {"+1": -0.35, "0": 3.09, "-1": 7.02}, "formation_energy_with_fermi_level_in_mid_gap_eV": 2.13, "growth_for_these_energies": {"favours_the_defect": "most", "chemical_potentials_from_elements_at_0_K_eV": {"Al": -2.23, "Mg": -0.95}, "in_equilibrium_with": ["elemental C", "N₂ gas at 1000 K and 1 bar", "solid AlN from the Materials Project"]}, "unpaired_electrons": {"+1": 0, "0": 1, "-1": 0}, "capture_of_a_carrier": {"charge_before": 0, "captures": "hole", "zero_phonon_line_eV": 3.45, "relaxation_energy_eV": 2.16, "mean_phonon_energy_meV": 102, "huang_rhys_factor": 21.2, "classical_barrier_to_nonradiative_capture_eV": 0.19, "emission_peak_if_radiative_eV": 1.29, "emission_width_at_300_K_eV": 1.13}}, "structure": {"cell": {"a": 3.263, "c": 9.421}, "sites": [["Mg", "2a", 0, 0, 0], ["C", "2c", "1/3", "2/3", 0.25], ["N", "4f", "1/3", "2/3", 0.1202]], "relaxed_in": "r²SCAN", "starting_structure": "a calculated one from the Alexandria database"}, "ground_state": {"method": "r²SCAN", "program": "our DFT code", "energy_above_hull_meV_per_atom": 0, "magnetic_order": "none"}, "notes_on_the_results": {"notes": ["Aligned by the mean electrostatic potential, HSE06's valence-band top lies 0.53 eV below r²SCAN's, and its conduction-band bottom 0.26 eV above r²SCAN's, whose gap is 4.18 eV with the supercell's settings. Unless it is said below, a deep level stays put while those edges move, so its depth changes by that edge's shift.", "At the level (+1/0) the electron is localised on and around one C (one with 2 N neighbours). Its energy is taken from the orbital that it fills, in the distorted cell with that orbital empty, since r²SCAN would spread it out, and moves with the conduction-band bottom from r²SCAN to HSE06. The level (0/−1) isn't settled, since if the localised electron comes out too deep, it comes out too near the conduction band. The crossing (+1/−1) doesn't depend on that, and lies 3.69 eV above the valence-band top.", "At a charge of +1, it has 6 N at 2.03 Å, where Mg had 6 N at 2.20 Å. At a charge of −1, it has 6 N at 1.92 to 2.21 Å, where Mg had 6 N at 2.20 Å, and 2 C atoms have moved 0.8 Å off their sites. At a charge of −2, with one unpaired electron and 43% of the atoms' spin on two C, it has 6 N at 1.90 to 2.21 Å, where Mg had 6 N at 2.20 Å, and 2 C atoms have moved 0.8 to 0.9 Å off their sites. At a charge of 0 the defect has the localised electron. 37% of its orbital is on one C, with 43% in all on two N nearby. The C's 2 bonds to N, of 1.23 Å, lengthen by 0.07 Å. The angle between those two bonds closes from 180° to 145°.", "At a charge of 0 the defect can capture a hole from the valence-band top, which frees 3.45 eV. The atoms then move, by 1.8 amu^½ Å in mass-weighted distance, and give 2.16 eV to phonons, so the emission peaks at 1.29 eV. Of that relaxation, 0.38 eV is the correction for the cell's size, mostly for the ions' polarisation beyond it. The motion and its forces are only those within the cell. By the forces that set off that motion, the phonons' mean energy is 102 meV, and so the Huang–Rhys factor is 21. That makes the band 1.11 eV wide at half its height in the cold, and 1.13 eV at 300 K. The two states' parabolas cross 0.19 eV up, which is the classical barrier to capture without light. Any error in HSE06's gap passes into these energies. Stiff modes rule the phonons' mean energy, so the Huang–Rhys factor is a lower bound. The hole is taken from its band's edge, though by this method it first traps itself in this crystal, by perhaps 0.22 eV, which would lower the zero-phonon line by as much. In our tests in GaN, this method's emission peaks were 0.15 to 0.9 eV too low.", "At a charge of −2, but for the move of the conduction-band bottom to HSE06's, electrons are bound hardly more deeply than in the perfect crystal, if at all, and may lie on the host. So that charge isn't counted. By this method an electron also traps itself in the perfect crystal, by 0.70 eV, so no more than the rest of its depth binds it to the defect. Whether a charge more negative than −1 is stable isn't known, since that turns on an energy that this method can't give.", "These numbers aren't settled, and are only for information. With the Fermi level at the valence-band top, the formation energy came out at 11.82 eV at a charge of −2 and 17.15 eV at −3. Counted from the valence-band top, the runs put the level (0/−1) at 3.93 eV and the level (−1/−2) at 4.80 eV.", "N₂ is taken as no richer than at 1000 K and 1 bar, and all else is at 0 K. With the Fermi level less than 0.35 eV above the valence-band top its energy is below zero, so it would form until it had pushed the Fermi level back.", "The charge 0 is stable by only 0.24 eV, which is within this method's error, so it may not be stable at all. This Al has its usual valence at a charge of +1, so at −2 the last electrons may be trapped on the host's atoms beside it. Only the nearest neighbours are listed, so longer bonds may be left out. HSE06 often makes so wide a gap too narrow, by a few tenths of an eV or, in the widest, by over 2 eV, so levels may lie further from one edge or both than is given, and one just inside the true gap may be missed. The edges' error also passes into the formation energies of charged states, and of those with a shallow or localised carrier.", "Another form of this crystal is 1 meV per atom lower, so this one may be unstable to a distortion that this supercell can't hold."], "on_the_method": {"known_error": "Twenty donors' levels were 0.15 eV from measured ones on average, but the seven deeper than 0.1 eV were 0.4 off and the worst 1.4; formation energies were 0.5 eV off for Schottky and Frenkel pairs, nearly all in halides, and a like calculation of neutral oxygen vacancies was 0.8 eV off."}}, "run_times": {"this_property": ["Our DFT code, r²SCAN single point (8 atoms, 147 k-points): 5 s on 4 vCPUs (AMD EPYC).", "Our DFT code, HSE06 single point (8 atoms, 72 k-points): 5 s on 16 vCPUs (Intel Xeon).", "Our DFT code, r²SCAN single point with band energies (8 atoms, 243 k-points, bands at 4 k-points): 3 s on 4 vCPUs (AMD EPYC).", "Our DFT code, r²SCAN DFPT Γ-point phonons, permittivity and Born charges with their ground state (8 atoms, 147 k-points, further k-points of its own for the field's response): 25 s on 4 vCPUs (AMD EPYC).", "pydefect, finite-size charge corrections, 23 runs: 2 to 4 s each on 4 vCPUs (AMD EPYC), summing to 52 s.", "Its runs, timed or not, include those on the perfect crystal, and any on an element, but not those behind its hull of competing phases."]}}